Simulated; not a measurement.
{"formula": "Bi3TiO7", "space_group": "C222_1", "property": "plasma frequency and Fermi velocity", "method": {"name": "r²SCAN", "program": "The DFT code and BoltzTraP2 26.3.1", "known_error": "In our tests on 28 metals, its plasma frequencies missed the measured ones by 13% in the median and were mostly too high, most of all in the magnets Fe and FeSn, at 1.7 and 2.6 times the measured."}, "notes": ["BoltzTraP2 interpolated the bands from 298 irreducible k-points. The sums over the Fermi surface are at 300 K, without spin–orbit coupling. The plasma frequency is Drude's, unscreened. All electrons are taken to have one mean free path λ, which isn't calculated. Correlations that make electrons heavier are left out.", "These are the figures of the magnetic order that is given, and can change much with that order.", "The remaining notes are on the crystal's structure and ground state.", "Without a U, r²SCAN can turn an insulating oxide or halide with moments into a metal.", "r²SCAN can give a metal moments that are too large, or that the real one lacks, and can choose the wrong order."], "caution": "The crystal's structure or ground state is in some doubt; see the notes after the results.", "structure": {"cell": {"a": 7.759, "b": 10.573, "c": 7.514}, "sites": [["Bi", "4a", 0.0512, 0, 0], ["Bi", "8c", 0.2344, 0.2649, 0.7602], ["Ti", "4a", 0.5126, 0, 0], ["O", "4b", 0, 0.1411, 0.25], ["O", "4b", 0, 0.5575, 0.25], ["O", "4b", 0, 0.8559, 0.25], ["O", "8c", 0.17, 0.3685, 0.0464], ["O", "8c", 0.2055, 0.3813, 0.4634]], "relaxed_in": "r²SCAN", "starting_structure": "a calculated one from the Alexandria database"}, "values": {"plasma_frequency_eV": 1.42, "rms_fermi_velocity_1e5_m_per_s": 1.66, "resistivity_times_mean_free_path_1e-16_ohm_m2": 42.8, "lowest_plasma_frequency_eV": 1.2, "highest_plasma_frequency_eV": 1.73, "resistivity_times_mean_free_path_along_best_axis_1e-16_ohm_m2": 31.9, "resistivity_times_mean_free_path_along_worst_axis_1e-16_ohm_m2": 56.2, "spin_polarisation_of_current_percent": -17}, "ground_state": {"method": "r²SCAN", "program": "dft", "energy_above_hull_meV_per_atom": 68, "magnetic_order": "ferromagnetic", "kind_of_order_is_decided_in_this_method": false}, "notes_on_the_results": {"notes": ["The plasma frequency is 1.73 eV along a, 1.27 along c and 1.20 along b, with a root mean square of 1.42.", "The resistivity times λ is 31.9 × 10⁻¹⁶ Ω m² along a, 47.6 along c and 56.2 along b, with a harmonic mean of 42.8.", "The mean plasma frequency is 0.91 eV for the majority spin and 1.09 eV for the minority spin, which add in squares. In these sums the two spins have 0.20 and 0.19 states per eV and atom, with root-mean-square velocities of 1.50 and 1.82 × 10⁵ m/s. With one relaxation time, the current's spin polarisation is 17%, in favour of the minority spin.", "The remaining notes are on the crystal's structure and ground state.", "The magnetic order is undecided, since the lowest states are too close to rank with confidence.", "The ground state's Fermi level lies about 0.4 eV below a gap of about 2.1 eV, with 2 holes between them for every 22 atoms."]}, "run_times": {"this_property": ["r²SCAN single point with band energies, 5 runs (22 atoms, 300 k-points, spin-polarised): from 74 s (bands at 50 k-points) to 2.9 min (bands at 320 k-points) on 16 vCPUs (AMD EPYC), summing to 11 min.", "BoltzTraP2, band interpolation and Boltzmann transport, 3 runs (22 atoms, 7 bands): from 2 s (50 irreducible k-points) to 3 s (298 irreducible k-points) on 4 vCPUs (Intel Xeon), summing to 7 s.", "Together these used 2.9 vCPU-hours."]}}